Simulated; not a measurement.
{"formula": "CaCu4As2", "space_group": "R-3m", "property": "phonon-limited electrical resistivity", "method": {"name": "An attempt at harmonic phonons and their coupling to the electrons by linear response in r²SCAN, without spin–orbit coupling", "program": "dft", "known_error": "In our tests, several metals that have been made had an imaginary phonon in PBEsol, and of the 48 that didn't, three had one in r²SCAN."}, "notes": ["The remaining notes are on the crystal's structure and ground state.", "A real form can lie above another if it is made at high pressure or temperature. DFT can also misrank two forms, as r²SCAN puts rutile above anatase, and hcp Co above bcc."], "values": {"resistivity_300K_microohm_cm": null}, "structure": {"cell": {"a": 4.119, "c": 22.651}, "sites": [["Ca", "3a", 0, 0, 0], ["Cu", "6c", 0, 0, 0.1449], ["Cu", "6c", 0, 0, 0.4386], ["As", "6c", 0, 0, 0.2523]], "relaxed_in": "r²SCAN", "starting_structure": "a calculated one from the Materials Project"}, "ground_state": {"method": "r²SCAN", "program": "dft", "energy_above_hull_meV_per_atom": 15, "magnetic_order": "none"}, "notes_on_the_results": {"notes": ["No value is given. In r²SCAN it has an imaginary harmonic phonon, of 5.2i meV at q = (0, 0.5, 1) in the reciprocal axes of the cell that is given. The crystal may distort, or be held by its atoms' own motion, or the functional may be wrong. In that phonon, Cu has 87% of the atoms' mean square displacement and As 13%. That displacement is 100% in the plane of a and b. Of the mean square motion between Cu and its nearest neighbours (Cu and As), 2% is along the bonds and the rest across them.", "The remaining notes are on the crystal's structure and ground state.", "The crystal lies 15 meV per atom above another structure of this formula, one built by analogy with a form of CaCu₄P₂, in space group P4_2/mnm."]}, "run_times": {"this_property": ["r²SCAN single point, 2 runs (7 atoms): 3 s (100 k-points) and 13 s (864 k-points) on 4 vCPUs.", "r²SCAN relaxation (7 atoms, 392 k-points, 3 steps): 8 s on 4 vCPUs (AMD EPYC 9R45).", "r²SCAN DFPT electron–phonon coupling with its ground state, Boltzmann resistivity and Eliashberg equations, stopped early after an imaginary phonon (7 atoms, 432 k-points, 16-point q-mesh): 58 s on 60 vCPUs (AMD EPYC).", "Together these used 60 vCPU-minutes."]}}